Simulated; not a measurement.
{"material": "amorphous SiO₂/largely crystalline HfO₂ with an oxide layer of 50% Al and 50% Dy, at 3.6×10¹⁴ cations/cm²", "family": "thinner and thicker dipole layers between amorphous silica and largely crystalline hafnia", "design": {"dopant": "Al", "codopant": "Dy", "share": 50, "cations": 4}, "added_cations_1e14_per_cm2": {"Al": 1.81, "Dy": 1.81}, "method": "Learned potentials made this structure. NEP89 quenched the two films, and PET-MAD relaxed them, and then, with every mass set to 25 u, melted the middle of the stack at 5000 K, held it at 3200 K for 4.5 ps, cooled it to 1400 K in 9 ps and then to 100 K, and relaxed it. r²SCAN in our DFT code at 500 eV (PAW, Γ point, dipole correction) then relaxed it for up to 12 steps, towards 0.12 eV/Å. Atoms tagged 0 stayed where the potentials put them, and those tagged 2 moved as one body. The undoped stacks' and crystalline oxides' values were calculated beforehand in our DFT code, with the same PAW files. A threshold shift is the vacuum step of a blank, which is the same stack with a layer of HfO₂, less this stack's. The learned potential is poor for open 4f shells, so it melted Y in place of Dy, and only the DFT relaxation tells the two apart. There Dy is trivalent, with its 4f electrons held in the core, so their levels are left out of the gap. The blank's layer has as many cations as this one. What HSE06 adds to the blank is taken from a blank with eight. No cell was tested for whether bonds still join the silica to the hafnia.", "check_against_measurements": "At this dose the method failed its check. With La, Al and Y, mean shifts from the blank were 0.165 V off, where predicting no shift gives 0.166, though the three came out in the measured order. From the stack with no layer, which wasn't the check's zero, they were 0.05 V off. The measured values were interpolated or scaled from other doses, and the other elements and quantities are unchecked at this one. Measured with Al alone, in other stacks: +40 mV for each 10¹⁴/cm² (Suarez-Segovia et al., IEEE Electron Device Letters), and +0.12 V for 0.56 nm of its oxide (Zheng et al., IEEE Transactions on Electron Devices, 2022). Measured with Dy alone, in other stacks: about −0.25 V from a 1 nm cap, of which an unknown share reached the interface (Van Elshocht et al., Journal of Vacuum Science and Technology B 27, 209, 2009).", "limits": "There is no silicon channel, gate metal or fixed charge, and the layer was put at the interface by hand. The potentials have no explicit long-range electrostatics. PET-MAD's energies favour large dipoles more than r²SCAN's do, so it probably exaggerates differences between layers. The slab's free faces can set its gap. The melt's height is fixed by an assumed volume for each oxide, which the added thickness mostly repeats.", "note": "This is one small glass. Its step scatters from glass to glass by 0.6 to 1.2 V, depending on the layer, so only the mean of many is a prediction. A state's shares are as our DFT code divides it among the atoms, and another division would give other shares.", "caution": "Some of these results are doubtful; see the notes after them.", "zero_of_the_shifts": "The blank only adds HfO₂ to HfO₂, which should shift nothing, yet its vacuum step lies 0.21 ± 0.05 V from that of the stack with no layer, for an unknown cause. So the zero of these shifts is unsure by about that much, and those from the blank were mostly more negative than the measured ones. This layer's mean shift is negative from the blank and positive from the stack with no layer, so the calculation doesn't show which way it moves a threshold.", "threshold_shift_of_all_cells_V": {"mean": -0.112, "standard_error": 0.088, "cells": 124, "mean_from_the_stack_with_no_layer": 0.103}, "r2SCAN": {"vacuum_step_hafnia_less_silica_eV": -2.221, "slab_gap_eV": 3.401, "highest_filled_state_shares": {"Si": 0.01, "O": 0.95, "Hf": 0.03, "Al": 0.0, "Dy": 0.01}, "lowest_empty_state_shares": {"Si": 0.0, "O": 0.42, "Hf": 0.58, "Al": 0.0, "Dy": 0.0}, "threshold_shift_V": 0.677, "largest_force_left_eV_per_angstrom": 0.042, "dopants": {"Al": {"effective_coordination_number": 4.36, "oxygen_bond_angstrom": 1.796, "share_of_its_oxygens_on_Si": 0.56, "share_of_its_oxygens_on_Hf": 0.44}, "Dy": {"effective_coordination_number": 4.87, "oxygen_bond_angstrom": 2.246, "share_of_its_oxygens_on_Si": 0.78, "share_of_its_oxygens_on_Hf": 0.33}}, "Si_O_Si_bridges": 42, "oxygens_on_one_Si": 12, "O_O_bonds": 0}, "structure_from_the_learned_potentials": {"cell_angstrom": [10.5, 10.5, 28.0], "elements": "Si O Si Si Si O O O O Si O O Si O O O O O Si O O Si O O Si Si O Si O Si O O O O Si O O Si O Si O O O Si Si O Si Si Si O Si O O O Si O O O O O O O O Si O O O O O Si O O O Hf Hf Hf Hf Hf Hf O Hf O Hf O O O O O Hf Hf O O O O Hf O O O Hf O O O O O Hf O O O O Hf Hf Hf Hf O O O O O O O O Hf O Hf O O O Hf O O O O Hf O O O O Hf O Hf O O Hf O Al O Al O Dy O O Dy O O", "tags": "1111011000111011111000110010011000100100011110010011110001100100001101111212212111112121222112222111121212112122121122111121122111221122222212221111111111", "positions_angstrom": [[6.474, 9.528, 11.156], [10.236, 9.939, 11.999], [5.275, 5.468, 11.908], [2.365, 7.336, 9.701], [8.864, 7.868, 6.5], [10.024, 1.914, 12.022], [1.655, 6.14, 10.541], [5.533, 2.681, 6.837], [7.373, 4.471, 6.197], [2.384, 2.802, 9.053], [0.158, 7.439, 16.67], [9.14, 3.719, 10.282], [6.036, 2.574, 12.052], [10.433, 10.126, 8.728], [2.992, 8.423, 10.814], [8.836, 1.067, 9.984], [9.337, 7.676, 10.624], [3.354, 1.735, 9.833], [8.15, 7.488, 9.592], [9.747, 3.645, 5.548], [7.304, 3.575, 8.642], [9.928, 2.061, 5.929], [5.82, 2.22, 10.462], [3.264, 6.906, 16.947], [4.35, 5.27, 8.957], [6.373, 3.944, 7.348], [4.201, 6.669, 12.331], [0.784, 9.171, 7.716], [3.167, 4.187, 8.838], [1.394, 5.618, 12.099], [0.999, 6.922, 12.935], [6.188, 0.344, 5.819], [8.029, 0.079, 7.664], [1.421, 7.861, 8.402], [10.402, 3.261, 11.119], [2.064, 2.247, 7.59], [4.922, 0.519, 8.171], [4.267, 0.536, 13.612], [10.311, 8.581, 6.579], [8.949, 4.845, 6.33], [3.718, 6.763, 9.037], [2.5, 4.595, 12.644], [5.669, 8.661, 12.261], [8.452, 4.572, 9.151], [4.847, 1.126, 9.7], [1.906, 10.106, 7.033], [2.13, 1.106, 6.456], [9.192, 0.54, 11.479], [5.07, 1.144, 6.671], [5.334, 5.141, 7.689], [4.07, 8.305, 12.067], [6.956, 8.51, 10.027], [5.192, 10.319, 10.557], [7.739, 5.914, 9.638], [7.746, 10.481, 6.058], [3.649, 1.097, 5.873], [9.071, 6.394, 5.825], [5.16, 5.145, 10.336], [6.744, 5.725, 12.414], [9.815, 1.931, 7.558], [0.899, 1.515, 5.458], [3.513, 9.611, 13.021], [9.45, 4.824, 7.887], [9.256, 0.728, 8.496], [8.181, 7.773, 7.985], [7.981, 8.925, 5.618], [0.125, 4.539, 12.085], [7.407, 3.152, 12.581], [8.751, 1.072, 5.341], [0.354, 8.905, 15.906], [7.704, 10.378, 11.852], [1.121, 2.948, 10.075], [1.614, 1.799, 19.046], [6.964, 9.118, 22.23], [5.529, 3.807, 16.142], [8.714, 6.533, 21.131], [5.212, 1.282, 21.128], [3.389, 3.068, 18.778], [5.212, 6.531, 21.132], [9.003, 3.806, 14.697], [6.847, 2.951, 18.641], [8.716, 6.2, 14.143], [0.202, 3.39, 15.462], [0.109, 2.191, 17.12], [1.711, 10.412, 22.599], [8.458, 9.304, 18.716], [10.467, 5.125, 20.652], [3.081, 9.976, 17.766], [10.463, 9.12, 22.231], [1.712, 6.532, 21.135], [10.459, 10.374, 20.646], [1.658, 7.32, 18.982], [4.913, 3.816, 12.418], [3.461, 10.369, 20.644], [10.463, 3.868, 22.232], [6.964, 2.395, 20.84], [1.71, 2.718, 22.656], [5.234, 6.994, 19.078], [8.37, 5.603, 16.089], [5.527, 9.233, 17.85], [7.376, 4.378, 17.444], [8.714, 7.969, 22.658], [1.866, 4.366, 18.42], [5.212, 10.41, 22.601], [7.025, 7.946, 18.46], [10.464, 7.65, 20.84], [8.708, 2.356, 19.065], [5.146, 1.642, 19.05], [8.711, 10.411, 22.605], [3.626, 8.082, 18.442], [8.714, 1.282, 21.13], [3.463, 9.118, 22.229], [10.139, 8.353, 18.776], [1.712, 7.972, 22.659], [4.062, 3.56, 14.971], [4.576, 0.276, 15.168], [6.965, 10.368, 20.645], [3.462, 7.644, 20.843], [4.913, 4.109, 18.069], [8.862, 6.812, 19.043], [3.326, 1.975, 17.095], [4.852, 0.47, 17.148], [10.462, 2.402, 20.838], [1.636, 0.769, 16.891], [1.773, 9.6, 15.468], [6.964, 7.645, 20.841], [8.71, 5.16, 22.602], [1.565, 5.903, 17.074], [6.283, 2.029, 16.832], [9.997, 9.112, 14.576], [5.213, 2.718, 22.655], [3.459, 5.117, 20.649], [0.016, 3.275, 18.744], [1.547, 4.823, 15.449], [6.96, 5.119, 20.647], [3.462, 2.395, 20.841], [5.211, 5.159, 22.605], [3.461, 3.866, 22.232], [8.714, 2.719, 22.658], [1.71, 1.284, 21.127], [1.1, 1.604, 14.999], [5.213, 7.969, 22.655], [6.963, 3.866, 22.23], [1.712, 5.161, 22.611], [7.764, 4.697, 13.513], [10.076, 4.712, 17.187], [3.418, 3.386, 13.4], [7.476, 7.211, 16.735], [1.238, 0.045, 13.493], [0.163, 9.811, 17.306], [5.546, 1.259, 12.917], [9.537, 7.734, 12.801], [6.707, 4.868, 15.008], [3.062, 1.602, 13.223]]}, "structure_after_r2SCAN": {"cell_angstrom": [10.5, 10.5, 28.0], "elements": "Si O Si Si Si O O O O Si O O Si O O O O O Si O O Si O O Si Si O Si O Si O O O O Si O O Si O Si O O O Si Si O Si Si Si O Si O O O Si O O O O O O O O Si O O O O O Si O O O Hf Hf Hf Hf Hf Hf O Hf O Hf O O O O O Hf Hf O O O O Hf O O O Hf O O O O O Hf O O O O Hf Hf Hf Hf O O O O O O O O Hf O Hf O O O Hf O O O O Hf O O O O Hf O Hf O O Hf O Al O Al O Dy O O Dy O O", "tags": "1111011000111011111000110010011000100100011110010011110001100100001101111212212111112121222112222111121212112122121122111121122111221122222212221111111111", "positions_angstrom": [[6.414, 9.498, 11.152], [10.159, 9.91, 11.973], [5.189, 5.461, 11.908], [2.347, 7.323, 9.685], [8.864, 7.868, 6.5], [9.982, 1.888, 12.011], [1.602, 6.142, 10.52], [5.533, 2.681, 6.837], [7.373, 4.471, 6.197], [2.384, 2.802, 9.053], [-0.259, 7.442, 16.609], [9.132, 3.693, 10.263], [5.939, 2.567, 12.032], [10.433, 10.126, 8.728], [2.949, 8.41, 10.806], [8.792, 1.051, 9.975], [9.315, 7.689, 10.596], [3.319, 1.707, 9.833], [8.122, 7.477, 9.582], [9.747, 3.645, 5.548], [7.304, 3.575, 8.642], [9.928, 2.061, 5.929], [5.773, 2.202, 10.446], [2.853, 6.97, 16.894], [4.35, 5.27, 8.957], [6.373, 3.944, 7.348], [4.126, 6.664, 12.336], [0.784, 9.171, 7.716], [3.167, 4.187, 8.838], [1.303, 5.632, 12.069], [0.86, 6.919, 12.911], [6.188, 0.344, 5.819], [8.029, 0.079, 7.664], [1.421, 7.861, 8.402], [10.38, 3.235, 11.109], [2.064, 2.247, 7.59], [4.922, 0.519, 8.171], [4.118, 0.546, 13.566], [10.311, 8.581, 6.579], [8.949, 4.845, 6.33], [3.718, 6.763, 9.037], [2.439, 4.636, 12.593], [5.597, 8.658, 12.27], [8.452, 4.567, 9.146], [4.81, 1.101, 9.693], [1.906, 10.106, 7.033], [2.13, 1.106, 6.456], [9.125, 0.523, 11.467], [5.07, 1.144, 6.671], [5.334, 5.141, 7.689], [4.002, 8.296, 12.069], [6.903, 8.46, 10.044], [5.141, 10.291, 10.546], [7.733, 5.9, 9.648], [7.746, 10.481, 6.058], [3.649, 1.097, 5.873], [9.071, 6.394, 5.825], [5.137, 5.13, 10.341], [6.659, 5.735, 12.404], [9.815, 1.931, 7.558], [0.899, 1.515, 5.458], [3.41, 9.598, 13.005], [9.45, 4.824, 7.887], [9.256, 0.728, 8.496], [8.181, 7.773, 7.985], [7.981, 8.925, 5.618], [0.069, 4.513, 12.087], [7.307, 3.146, 12.55], [8.751, 1.072, 5.341], [-0.014, 8.91, 15.852], [7.634, 10.367, 11.84], [1.117, 2.942, 10.082], [1.197, 1.8, 18.987], [6.525, 9.102, 22.158], [5.24, 3.916, 16.112], [8.275, 6.518, 21.059], [4.773, 1.266, 21.056], [2.987, 3.081, 18.712], [4.773, 6.516, 21.06], [8.717, 3.776, 14.691], [6.444, 3.02, 18.607], [8.56, 6.192, 14.17], [-0.079, 3.384, 15.395], [-0.274, 2.196, 17.037], [1.272, 10.397, 22.527], [8.046, 9.316, 18.671], [10.028, 5.109, 20.579], [2.71, 10.021, 17.722], [10.024, 9.105, 22.158], [1.273, 6.516, 21.063], [10.02, 10.359, 20.574], [1.236, 7.326, 18.927], [4.817, 3.804, 12.41], [3.022, 10.354, 20.572], [10.024, 3.853, 22.16], [6.525, 2.379, 20.768], [1.271, 2.703, 22.584], [4.808, 7.016, 19.013], [8.071, 5.683, 16.084], [5.124, 9.274, 17.812], [7.022, 4.447, 17.434], [8.275, 7.954, 22.585], [1.47, 4.375, 18.383], [4.773, 10.395, 22.529], [6.597, 7.969, 18.39], [10.025, 7.635, 20.768], [8.295, 2.38, 19.008], [4.73, 1.664, 18.995], [8.272, 10.395, 22.533], [3.212, 8.128, 18.39], [8.275, 1.267, 21.058], [3.024, 9.102, 22.157], [9.716, 8.364, 18.709], [1.274, 7.956, 22.587], [3.819, 3.541, 14.932], [4.326, 0.313, 15.139], [6.526, 10.352, 20.573], [3.023, 7.629, 20.771], [4.522, 4.135, 18.039], [8.432, 6.817, 18.969], [2.924, 1.996, 17.035], [4.487, 0.529, 17.114], [10.023, 2.387, 20.765], [1.258, 0.776, 16.843], [1.436, 9.574, 15.456], [6.525, 7.629, 20.769], [8.271, 5.145, 22.53], [1.18, 5.922, 17.034], [5.911, 2.108, 16.808], [9.682, 9.123, 14.501], [4.774, 2.703, 22.582], [3.02, 5.102, 20.577], [-0.39, 3.273, 18.66], [1.244, 4.838, 15.428], [6.521, 5.103, 20.574], [3.023, 2.38, 20.769], [4.772, 5.144, 22.532], [3.022, 3.851, 22.16], [8.275, 2.704, 22.586], [1.271, 1.268, 21.054], [0.846, 1.608, 14.94], [4.774, 7.954, 22.583], [6.524, 3.851, 22.158], [1.274, 5.146, 22.539], [7.597, 4.682, 13.514], [9.734, 4.738, 17.15], [3.278, 3.373, 13.328], [7.077, 7.265, 16.664], [1.113, 0.033, 13.459], [-0.23, 9.814, 17.246], [5.416, 1.261, 12.903], [9.389, 7.703, 12.77], [6.464, 4.907, 14.958], [2.906, 1.595, 13.151]]}, "notes_on_the_results": {"known_limit": "Where our DFT code holds a lanthanide's 4f shell in the core, it uses pslibrary's PAW files with an added f projector. That projector was set by agreement with VASP, so a repeat in VASP isn't wholly independent. "}, "run_times": ["melt and quench of 2 cells with the learned potential PET-MAD, 64 runs (154 atoms): 1,965 to 4,939 s each on 4 vCPUs (AMD EPYC, Intel Xeon).", "r²SCAN relaxation in our DFT code, 126 runs (154 atoms): 100 to 594 s each on 16 vCPUs (AMD EPYC, Intel Xeon).", "HSE06 single point in our DFT code, 4 runs (154 atoms): 413 to 609 s each on 16 vCPUs (AMD EPYC)."]}